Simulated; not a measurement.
{"formula": "Sc4SnSbO", "space_group": "Cmcm", "property": "Bader charges", "method": {"name": "r²SCAN, with Bader's analysis of the density", "program": "our DFT code", "known_error": "In our tests on over 100 crystals, our DFT code's and VASP's mean charges of an element differed by 0.01 e in the median, and by about 0.3 e at most, in perchlorates, where our DFT code's match a calculation with all the electrons."}, "notes": ["A Bader charge is not an oxidation state: in a salt it's usually smaller, and in an alloy it also counts how the atoms share the space.", "Our own script averages the atoms' charges, and gives any maximum of the density on a bond between two like atoms of a non-metal or metalloid to those atoms.", "Electrons between the atoms, as in an electride, count as an atom's unless the density has a maximum there.", "The values leave out spin–orbit coupling."], "values": {"mean_charges_e": {"Sc": 1.45, "Sn": -2.23, "Sb": -2.08, "O": -1.51}, "mean_basin_volumes_Å3": {"Sc": 12.4, "Sn": 39.5, "Sb": 39.1, "O": 12.6}}, "structure": {"cell": {"a": 5.993, "b": 15.697, "c": 5.991}, "sites": [["Sc", "4c", 0, 0.0786, 0.25], ["Sc", "4c", 0, 0.4215, 0.25], ["Sc", "8d", 0.25, 0.25, 0], ["Sn", "4c", 0, 0.609, 0.25], ["Sb", "4c", 0, 0.8908, 0.25], ["O", "4c", 0, 0.2508, 0.25]], "relaxed_in": "r²SCAN", "starting_structure": "a calculated one from the Alexandria database"}, "ground_state": {"method": "r²SCAN", "program": "our DFT code", "energy_above_hull_meV_per_atom": 81, "magnetic_order": "none"}, "run_times": {"this_property": ["Our DFT code, r²SCAN single point with Bader charges (14 atoms, 420 k-points, spin-polarised): 48 s on 16 vCPUs (AMD EPYC)."]}}